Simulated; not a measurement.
{"formula": "MnMoN2", "space_group": "Pbcm", "property": "surface energy and band edges", "of": {"face": "(0 1 1)", "termination": "N, with half a plane of Mo at 0.22 Å and N at 1.21 Å beneath it as cut"}, "method": {"name": "r²SCAN on a slab", "program": "dft"}, "notes": ["Those differ slightly, which adds to the error of any difference between the runs, and can by itself fail a check.", "The cut isn't flat, but goes round some atoms.", "The cut breaks 17.1 Mo–N (2.11 to 2.13 Å), 11.4 Mn–Mn (2.80 to 3.02 Å), 11.4 Mn–N (2.23 Å), 11.4 Mo–Mo (2.90 to 2.91 Å) and 5.7 Mn–Mo (2.76 Å) bonds per nm², for the two new faces together.", "The slab is bare and stoichiometric. A learned potential (PET-OMat) chose its cut and starting positions, from which r²SCAN relaxed it.", "The remaining notes are on the crystal's structure and ground state.", "r²SCAN can choose the wrong magnetic order, or give one to a crystal that really has none."], "caution": "The crystal's structure or ground state is in some doubt; see the notes after the results.", "values": {"surface_energy_J_per_m2": null, "ionisation_energy_eV": null, "electron_affinity_eV": null}, "structure": {"cell": {"a": 2.896, "b": 5.037, "c": 11.014}, "sites": [["Mn", "4c", 0.2117, 0.25, 0], ["Mo", "4d", 0.2504, 0.249, 0.25], ["N", "8e", 0.2527, 0.5839, 0.6319]], "relaxed_in": "r²SCAN", "starting_structure": "a calculated one from the Materials Project", "slab": {"atoms": 96, "thickness_A": 13.7, "surface_cell": {"a": 5.79, "b": 12.11, "gamma": 90.0}}}, "ground_state": {"method": "r²SCAN", "program": "dft", "energy_above_hull_meV_per_atom": 11, "magnetic_order": "antiferromagnetic"}, "notes_on_the_results": {"notes": ["The slab, or the cell that it's set against, may not have kept the crystal's state of spins and orbitals, since the slab has under a quarter of that cell's gap. More than 3.5 Å below the face, neighbouring atoms move 0.5 Å against each other as the slab relaxes, so it may no longer be a piece of this crystal. So its figures are unreliable, and none is given as a value.", "The remaining notes are on the crystal's structure and ground state.", "The crystal's relaxation began in space group P6_3/mmc with 8 atoms in the primitive cell, and didn't keep that symmetry.", "The crystal lies 11 meV per atom above another structure of this formula, one from our own calculations in space group P6_3/mmc.", "A non-collinear magnetic order, of which none was calculated, is likely to be lower.", "Without a U, the gap in r²SCAN of a compound with moments on an open d shell can be several times too narrow."], "on_the_method": {"known_error": "None applies, since it gives no value."}}, "run_times": {"this_property": ["The learned potential PET-OMat, first guess at the structure, which DFT may not use (32 atoms): 13 s on 4 vCPUs (AMD EPYC).", "The learned potential PET-OMat, screening and relaxations of candidate slabs, 4 runs: from 80 s (at most 96 atoms, 1 face) to 5.2 min (at most 200 atoms, 7 faces) on 16 vCPUs, summing to 12 min.", "r²SCAN relaxation in a fixed cell, 7 runs (spin-polarised, cell with vacuum): from 2.2 min (32 atoms, 20 k-points, 8 steps) to 20 min (64 atoms, 56 k-points, 5 steps) on 16 vCPUs, summing to 44 min.", "r²SCAN single point, 9 runs (spin-polarised): from 35 s (32 atoms, 16 k-points, cell with vacuum) to 9.6 min (128 atoms, 50 k-points, cell with vacuum) on 16 vCPUs (AMD EPYC), summing to 31 min.", "r²SCAN single point (64 atoms, 110 k-points, spin-polarised, cell with vacuum): 7.2 min on 32 vCPUs (AMD EPYC).", "r²SCAN relaxation in a fixed cell (128 atoms, 28 k-points, spin-polarised, cell with vacuum, 10 steps): 90 min on 32 vCPUs (AMD EPYC).", "HSE06 single point with band energies (32 atoms, 24 k-points, bands at 3 k-points, spin-polarised): 76 s on 16 vCPUs (AMD EPYC).", "r²SCAN single point with band energies (32 atoms, 24 k-points, bands at 1 k-point, spin-polarised): 17 s on 4 vCPUs (AMD EPYC).", "r²SCAN single point with band energies (32 atoms, 64 k-points, bands at 1 k-point, spin-polarised): 12 s on 16 vCPUs (AMD EPYC).", "HSE06 single point, unfinished (96 atoms, 8 k-points, spin-polarised, cell with vacuum): 5.0 h on 32 vCPUs (AMD EPYC).", "HSE06 single point (32 atoms, 16 k-points, spin-polarised, cell with vacuum): 56 min on 16 vCPUs (AMD EPYC).", "Together these used 250 vCPU-hours.", "These runs were for 3 cuts of its faces together."]}}